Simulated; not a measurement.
{"formula": "Ba3CaAl8", "space_group": "R3m", "property": "relaxed structure and formation energy", "method": {"name": "r²SCAN", "program": "dft", "known_error": "On alloys and other crystals with few anions or none in our tests, it missed measured formation enthalpies by 0.05 eV per atom and volumes by 1.5% on average. Its competing phases and elements may have used any of our builds. Put on one zero, their energies agreed within 0.13 meV per atom in nine of ten, but about one magnetic run in fifty ended in another state."}, "notes": ["A learned potential took the relaxation's first steps, and DFT finished it. No distortion of lower symmetry was looked for, except any that an order of spins or orbitals brings, so the crystal may be unstable against one.", "The hull is built from a list of measured and predicted phases of these elements, in the same method. Most of those were relaxed by a learned potential and then loosely by DFT, which in a few left the potential's cell as it was.", "The states at the Fermi level are averaged over about 0.1 eV.", "A label such as Ba1 counts that element's sites, in the structure's order.", "The formation energy is relative to bcc Ba, fcc Ca and fcc Al.", "Our list of phases has no other structure of this formula, so none was compared."], "values": {"formation_energy_eV_per_atom": -0.242, "energy_above_hull_meV_per_atom": 71, "cohesive_energy_eV_per_atom": 3.32, "band_gap_eV": 0.0, "states_at_fermi_level_per_eV_per_atom": 0.5, "unenhanced_sommerfeld_coefficient_mJ_per_K2_per_mol_of_atoms": 1.17, "density_g_per_cm3": 3.76, "volume_Å3_per_atom": 24.58, "magnetic_order": "none", "dimensions_of_bonding": 3, "is_polar": true, "nearest_neighbours_Å": {"Al–Al": 2.91, "Ca–Al": 3.42, "Ba–Al": 3.43}, "neighbours": {"Ba1": "12 Al (3 at 3.43, 6 at 3.45 and 3 at 3.47 Å), 3 Ca at 3.63 Å and 1 Ba at 3.64 Å", "Ba2": "12 Al (3 at 3.47, 6 at 3.51 and 3 at 3.53 Å) and 4 Ba (3 at 3.63 and 1 at 3.64 Å)", "Ba3": "12 Al (3 at 3.48, 6 at 3.51 and 3 at 3.54 Å), 3 Ba at 3.63 Å and 1 Ca at 3.64 Å", "Ca": "12 Al (3 at 3.42, 6 at 3.45 and 3 at 3.48 Å) and 4 Ba (3 at 3.63 and 1 at 3.64 Å)", "Al1": "6 Al (3 at 2.91 and 3 at 2.94 Å), 3 Ba at 3.47 Å and 3 Ca at 3.48 Å [icosahedron]", "Al2": "6 Al (3 at 2.99 and 3 at 3.04 Å) and 6 Ba (3 at 3.47 and 3 at 3.48 Å) [icosahedron]", "Al3": "6 Al (1 at 2.94, 4 at 2.96 and 1 at 3.04 Å), 4 Ba (1 at 3.43, 2 at 3.51 and 1 at 3.53 Å) and 2 Ca at 3.45 Å [icosahedron]", "Al4": "6 Al at 2.91 to 2.99 Å, 1 Ca at 3.42 Å and 5 Ba (2 at 3.45, 2 at 3.51 and 1 at 3.54 Å) [icosahedron]"}, "lowest_mixture_of_other_formulas": [{"formula": "Ba21Al40", "space_group": "P31m", "share_of_atoms": 0.693, "formation_energy_eV_per_atom": -0.298, "structure_is_from": "the Materials Project"}, {"formula": "CaAl2", "space_group": "Fd-3m", "share_of_atoms": 0.25, "formation_energy_eV_per_atom": -0.363, "structure_is_from": "the Materials Project"}, {"formula": "BaAl4", "space_group": "I4/mmm", "share_of_atoms": 0.057, "formation_energy_eV_per_atom": -0.28, "structure_is_from": "the Materials Project"}], "energy_above_that_mixture_meV_per_atom": 71}, "structure": {"cell": {"a": 5.925, "c": 29.11}, "sites": [["Ba", "3a", 0, 0, 0], ["Ba", "3a", 0, 0, 0.125], ["Ba", "3a", 0, 0, 0.5], ["Ca", "3a", 0, 0, 0.6252], ["Al", "3a", 0, 0, 0.3132], ["Al", "3a", 0, 0, 0.8115], ["Al", "9b", 0.1667, 0.8333, 0.8979], ["Al", "9b", 0.1671, 0.8329, 0.3938]], "relaxed_in": "r²SCAN", "before_relaxation": {"source": "a calculated one from the Alexandria database", "space_group": "R3m", "cell": {"a": 5.956, "c": 29.178}, "sites": [["Ba", "3a", 0, 0, 0], ["Ba", "3a", 0, 0, 0.1242], ["Ba", "3a", 0, 0, 0.5001], ["Ca", "3a", 0, 0, 0.6254], ["Al", "3a", 0, 0, 0.3133], ["Al", "3a", 0, 0, 0.8112], ["Al", "9b", 0.1664, 0.8336, 0.8977], ["Al", "9b", 0.1675, 0.8325, 0.3935]]}}, "notes_on_the_results": {"notes": ["No moments survive from a start with parallel spins."]}, "run_times": {"relaxation_and_ground_state": ["The learned potential PET-MAD, first guess at the structure, which DFT may not use (12 atoms): 10 s on 4 vCPUs (Intel Xeon).", "r²SCAN single point, 4 runs (12 atoms): from 10 s (108 k-points, light settings) to 21 s (338 k-points) on 4 vCPUs (AMD EPYC), summing to 68 s.", "r²SCAN relaxation (12 atoms, 196 k-points, 5 steps): 11 s on 16 vCPUs (AMD EPYC).", "r²SCAN single point with band energies (12 atoms, 196 k-points, bands at 98 k-points): 14 s on 16 vCPUs (AMD EPYC).", "Together these used 12 vCPU-minutes."]}}